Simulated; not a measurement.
{"pair": "Rh–Te", "atomic_numbers": [45, 52], "series": ["Short-range repulsion between Rh and another atom", "Short-range repulsion between Te and another atom"], "about": "The energy of two neutral atoms as they're pushed together, over that of the separate atoms in the same method. It sets how an ion scatters and slows in plasma etching, sputtering and implantation. Each value is that of the lowest electronic state found with the nuclei at rest. A real collision can be too fast to stay in that state, and can eject electrons, and in a solid the neighbours change the last few eV.", "method": "All-electron calculations in PySCF, spin-unrestricted, with scalar relativity (spin-free X2C), Gaussian nuclei, density fitting and no spin–orbit coupling. The basis is Dyall's uncontracted all-electron triple-zeta one, to which we added even-tempered diffuse functions, and d and f functions in its gaps. It has no counterpoise correction. Of the functionals, r²SCAN is the main one, and only ωB97M-V has a term for dispersion.", "search": "At each distance r²SCAN searched the spins and the numbers of filled σ, π, δ and φ orbitals, in the like double-zeta basis, with real orbitals and the symmetry C2v. It moved one electron at a time, tried the neighbouring distances' configurations and orbitals, and tried opposite spins on the two atoms. The other methods ranked up to twelve of its configurations within 2 eV of its lowest, in that basis. Its own lowest few and each of theirs were then run in the triple-zeta basis, where each method gives its lowest. They all start from r²SCAN's orbitals, so they can miss a state that it puts higher or lacks, as where Hartree–Fock would part the two spins further, or slide into another of the same symmetry. No solution's stability was tested, so one may be a saddle point, and too high. For each free atom, up to eight within 2 eV were run in every method. A d-block atom was also run from every high-spin filling of its s and d orbitals, and of their hybrids. Under about 100 eV, Hartree–Fock then made a like search of its own for the pair, and gives the lower of its two results. MP2 and CCSD(T) weren't run on that search's states.", "correlated_methods": "CCSD(T) is unrestricted MP2 in the triple-zeta basis, plus the difference between CCSD(T) and MP2 in the double-zeta one, without its highest empty orbitals. For the pair it's the lowest over the configurations that are lowest in r²SCAN, ωB97M-V or MP2. A run with an amplitude over 0.6 has broken down, and isn't counted, for the pair or for an atom. CCSD(T) also needs the same Hartree–Fock determinant in both bases. So under 100 eV it isn't given where a jump in the difference between their MP2 correlation energies suggests otherwise, as at about 0.2% of points. MP2 and CCSD(T) correlate the outer 31 of the 97 electrons, and are given only at distances where a gap still lies between those and the rest. In MP2 tests of four heavy pairs that freeze shallow shells, that raised the repulsion by up to 4% at 20 to 110 eV, and by up to 16% at a few eV.", "formulas": "ZBL, Kr–C and Molière aren't calculations of this pair. They're the general screened Coulomb formulas that simulators of sputtering and implantation use, with the last two on Firsov's screening length, as in SDTrimSP's manual (Mutzke et al., report IPP 2019-02).", "numerical_checks": "A sample of 89 pairs was searched again, about twice as widely. Atoms with open d shells are the hardest to search, and there is one such atom in 39 of those pairs, and two in 14. Of the sample's 1845 distances, the second search was over 0.05 eV lower at 5 (at worst by 0.08 eV, for Mg–La at 2.2 Å, or 4% of its energy of 2.11 eV), and the first at 4 (at worst by 0.12 eV, for Br–Zr at 2 Å, or 7.1% of its energy of -1.67 eV). At 24 test geometries of 12 pairs, a much finer grid, exact integrals on the same density, and dropping fewer nearly dependent functions each moved r²SCAN's repulsion by at most 0.004 eV, and at most 0.7%.", "lab_check": "This sort of pair hasn't been checked against measurements, which we have only for pairs of noble gases. Pairs of noble gases missed our check against 26 curves of 14 pairs, which were fitted to the scattering of fast beams between 1954 and 1974, and mostly come from one review (Leonas, Sov. Phys. Usp. 15, 266 (1973)). At the middles of those curves, from 0.4 to 78 eV, r²SCAN's closest approach is off by a mean 5.4% (the mark was 5%, the signed mean is +3.7% and the worst 13%), CCSD(T)'s by 5.4% and the ZBL formula's by 9.7%. In its changes between pairs, of a mean 0.61 Å, r²SCAN is off by 21% (the mark was a third), with the right sign in 219 of the 222 over 0.1 Å.", "doubts": ["Some of these results are doubtful; see the notes after them."], "free_atoms_in_r²SCAN": {"Rh": {"spin": 3, "highest_filled_level_eV": -4.94}, "Te": {"spin": 2, "highest_filled_level_eV": -5.5}}, "energies_eV": [{"distance_Å": 0.35, "r²SCAN": 8878.3, "LDA": 8851.9, "PBE0": 8872.4, "ωB97M-V": 8877.8, "Hartree–Fock": 8894.4, "ZBL": 9087.2, "Kr–C": 8443.3, "Molière": 9507.8}, {"distance_Å": 0.4, "r²SCAN": 6128.2, "LDA": 6106.5, "PBE0": 6124.2, "ωB97M-V": 6128.5, "Hartree–Fock": 6143.8, "ZBL": 6273.3, "Kr–C": 5792.8, "Molière": 6820.7}, {"distance_Å": 0.45, "r²SCAN": 4429.6, "LDA": 4411.0, "PBE0": 4426.6, "ωB97M-V": 4430.1, "Hartree–Fock": 4445.4, "ZBL": 4452.7, "Kr–C": 4080.3, "Molière": 4998.7}, {"distance_Å": 0.5, "r²SCAN": 3297.4, "LDA": 3282.1, "PBE0": 3295.8, "ωB97M-V": 3298.9, "Hartree–Fock": 3313.5, "ZBL": 3232.5, "Kr–C": 2937.6, "Molière": 3721.3}, {"distance_Å": 0.6, "r²SCAN": 1880.1, "LDA": 1866.7, "PBE0": 1878.2, "ωB97M-V": 1880.8, "Hartree–Fock": 1895.0, "ZBL": 1795.5, "Kr–C": 1604.1, "Molière": 2132.3}, {"distance_Å": 0.7, "r²SCAN": 1080.8, "LDA": 1070.6, "PBE0": 1079.7, "ωB97M-V": 1081.9, "Hartree–Fock": 1092.3, "ZBL": 1051.2, "Kr–C": 923.7, "Molière": 1260.1}, {"distance_Å": 0.8, "r²SCAN": 649.4, "LDA": 641.8, "PBE0": 649.1, "ωB97M-V": 650.7, "Hartree–Fock": 660.4, "ZBL": 640.0, "Kr–C": 552.8, "Molière": 760.8}, {"distance_Å": 0.9, "r²SCAN": 408.0, "LDA": 402.0, "PBE0": 407.9, "ωB97M-V": 409.2, "Hartree–Fock": 417.3, "ZBL": 401.9, "Kr–C": 340.2, "Molière": 466.8}, {"distance_Å": 1.0, "r²SCAN": 262.8, "LDA": 257.9, "PBE0": 262.7, "ωB97M-V": 263.6, "Hartree–Fock": 270.1, "MP2": 263.0, "CCSD(T)": 264.6, "ZBL": 259.0, "Kr–C": 213.8, "Molière": 290.0}, {"distance_Å": 1.1, "r²SCAN": 170.7, "LDA": 166.3, "PBE0": 170.7, "ωB97M-V": 171.4, "Hartree–Fock": 177.1, "MP2": 170.3, "CCSD(T)": 172.1, "ZBL": 170.7, "Kr–C": 136.5, "Molière": 182.0}, {"distance_Å": 1.2, "r²SCAN": 109.6, "LDA": 105.8, "PBE0": 109.6, "ωB97M-V": 110.0, "Hartree–Fock": 115.7, "MP2": 108.7, "CCSD(T)": 110.4, "ZBL": 114.8, "Kr–C": 88.15, "Molière": 115.2}, {"distance_Å": 1.3, "r²SCAN": 69.39, "LDA": 66.24, "PBE0": 69.51, "ωB97M-V": 70.07, "Hartree–Fock": 74.9, "MP2": 68.12, "CCSD(T)": 69.95, "ZBL": 78.59, "Kr–C": 57.48, "Molière": 73.41}, {"distance_Å": 1.4, "r²SCAN": 43.53, "LDA": 40.75, "PBE0": 43.61, "ωB97M-V": 44.0, "Hartree–Fock": 48.37, "MP2": 42.13, "CCSD(T)": 43.83, "ZBL": 54.72, "Kr–C": 37.76, "Molière": 47.06}, {"distance_Å": 1.5, "r²SCAN": 26.8, "LDA": 23.99, "PBE0": 26.88, "ωB97M-V": 27.15, "Hartree–Fock": 31.28, "MP2": 25.07, "CCSD(T)": 26.82, "ZBL": 38.69, "Kr–C": 24.95, "Molière": 30.32}, {"distance_Å": 1.6, "r²SCAN": 15.69, "LDA": 13.11, "PBE0": 15.88, "ωB97M-V": 16.1, "Hartree–Fock": 20.22, "MP2": 14.01, "CCSD(T)": 15.66, "ZBL": 27.73, "Kr–C": 16.58, "Molière": 19.63}, {"distance_Å": 1.8, "r²SCAN": 3.942, "LDA": 1.683, "PBE0": 4.192, "ωB97M-V": 4.31, "Hartree–Fock": 7.944, "MP2": 2.413, "CCSD(T)": 3.876, "ZBL": 14.76, "Kr–C": 7.406, "Molière": 8.314}, {"distance_Å": 2.0, "r²SCAN": -0.881, "LDA": -2.727, "PBE0": -0.635, "ωB97M-V": -0.535, "Hartree–Fock": 2.603, "MP2": -1.749, "CCSD(T)": -0.675, "ZBL": 8.172, "Kr–C": 3.353, "Molière": 3.566}, {"distance_Å": 2.2, "r²SCAN": -2.701, "LDA": -4.309, "PBE0": -2.387, "ωB97M-V": -2.32, "Hartree–Fock": 0.324, "MP2": -3.091, "CCSD(T)": -2.491, "ZBL": 4.663, "Kr–C": 1.533, "Molière": 1.545}], "closest_approach": {"about": "The turning point of a head-on collision with that energy in the centre-of-mass frame, by interpolating each method's energies.", "values": [{"energy_eV": 1, "distance_Å": {"r²SCAN": 1.898, "LDA": 1.821, "PBE0": 1.908, "ωB97M-V": 1.913, "Hartree–Fock": 2.106, "MP2": 1.848, "CCSD(T)": 1.903, "ZBL": 2.789, "Kr–C": 2.31, "Molière": 2.305}, "formulas'_errors_in_%_of_r²SCAN's_distance": {"ZBL": 46.9, "Kr–C": 21.7, "Molière": 21.4}, "of_the_methods_but_Hartree–Fock": {"spread_in_%_of_r²SCAN's_distance": 4.8, "against_ZBL": "all stop the atoms closer together"}}, {"energy_eV": 3, "distance_Å": {"r²SCAN": 1.828, "LDA": 1.764, "PBE0": 1.835, "ωB97M-V": 1.839, "Hartree–Fock": 1.979, "MP2": 1.783, "CCSD(T)": 1.827, "ZBL": 2.363, "Kr–C": 2.028, "Molière": 2.041}, "formulas'_errors_in_%_of_r²SCAN's_distance": {"ZBL": 29.3, "Kr–C": 11.0, "Molière": 11.7}, "of_the_methods_but_Hartree–Fock": {"spread_in_%_of_r²SCAN's_distance": 4.1, "against_ZBL": "all stop the atoms closer together"}}, {"energy_eV": 10, "distance_Å": {"r²SCAN": 1.675, "LDA": 1.639, "PBE0": 1.679, "ωB97M-V": 1.682, "Hartree–Fock": 1.753, "MP2": 1.65, "CCSD(T)": 1.674, "ZBL": 1.93, "Kr–C": 1.725, "Molière": 1.757}, "formulas'_errors_in_%_of_r²SCAN's_distance": {"ZBL": 15.2, "Kr–C": 3.0, "Molière": 4.9}, "of_the_methods_but_Hartree–Fock": {"spread_in_%_of_r²SCAN's_distance": 2.5, "against_ZBL": "all stop the atoms closer together"}}, {"energy_eV": 30, "distance_Å": {"r²SCAN": 1.477, "LDA": 1.459, "PBE0": 1.478, "ωB97M-V": 1.48, "Hartree–Fock": 1.51, "MP2": 1.466, "CCSD(T)": 1.478, "ZBL": 1.576, "Kr–C": 1.455, "Molière": 1.502}, "formulas'_errors_in_%_of_r²SCAN's_distance": {"ZBL": 6.7, "Kr–C": -1.5, "Molière": 1.7}, "of_the_methods_but_Hartree–Fock": {"spread_in_%_of_r²SCAN's_distance": 1.4, "against_ZBL": "all stop the atoms closer together"}}, {"energy_eV": 100, "distance_Å": {"r²SCAN": 1.22, "LDA": 1.212, "PBE0": 1.22, "ωB97M-V": 1.221, "Hartree–Fock": 1.234, "MP2": 1.218, "CCSD(T)": 1.222, "ZBL": 1.236, "Kr–C": 1.171, "Molière": 1.231}, "formulas'_errors_in_%_of_r²SCAN's_distance": {"ZBL": 1.3, "Kr–C": -4.0, "Molière": 0.9}, "of_the_methods_but_Hartree–Fock": {"spread_in_%_of_r²SCAN's_distance": 0.8, "against_ZBL": "all stop the atoms closer together"}}, {"energy_eV": 300, "distance_Å": {"r²SCAN": 0.97, "LDA": 0.966, "PBE0": 0.969, "ωB97M-V": 0.97, "Hartree–Fock": 0.975, "ZBL": 0.966, "Kr–C": 0.927, "Molière": 0.993}, "formulas'_errors_in_%_of_r²SCAN's_distance": {"ZBL": -0.4, "Kr–C": -4.4, "Molière": 2.4}, "of_the_methods_but_Hartree–Fock": {"spread_in_%_of_r²SCAN's_distance": 0.5, "against_ZBL": "they disagree on the sign"}}, {"energy_eV": 1000, "distance_Å": {"r²SCAN": 0.715, "LDA": 0.713, "PBE0": 0.715, "ωB97M-V": 0.715, "Hartree–Fock": 0.717, "ZBL": 0.71, "Kr–C": 0.685, "Molière": 0.745}, "formulas'_errors_in_%_of_r²SCAN's_distance": {"ZBL": -0.7, "Kr–C": -4.1, "Molière": 4.3}, "of_the_methods_but_Hartree–Fock": {"spread_in_%_of_r²SCAN's_distance": 0.3, "against_ZBL": "all stop the atoms farther apart"}}, {"energy_eV": 3000, "distance_Å": {"r²SCAN": 0.516, "LDA": 0.515, "PBE0": 0.516, "ωB97M-V": 0.516, "Hartree–Fock": 0.517, "ZBL": 0.512, "Kr–C": 0.4967, "Molière": 0.538}, "formulas'_errors_in_%_of_r²SCAN's_distance": {"ZBL": -0.8, "Kr–C": -3.8, "Molière": 4.2}, "of_the_methods_but_Hartree–Fock": {"spread_in_%_of_r²SCAN's_distance": 0.2, "against_ZBL": "all stop the atoms farther apart"}}]}, "momentum_transfer_cross_section": {"about": "The classical scattering integral of 1 − cos θ over the impact area, at that energy in the centre-of-mass frame, by our own quadrature. A calculated curve counts only where it's positive, so the pair's attraction is left out. The nuclear stopping is the energy that the moving atom loses to one at rest, integrated over the impact area, and so is that area times half its loss in a head-on collision. It's for the elements' mean masses, and leaves out electronic stopping.", "values": [{"energy_eV": 100, "area_Å²": {"r²SCAN": 5.32, "LDA": 5.25, "PBE0": 5.32, "ωB97M-V": 5.33, "Hartree–Fock": 5.43, "MP2": 5.29, "CCSD(T)": 5.33, "ZBL": 5.54, "Kr–C": 4.91, "Molière": 5.36}, "formulas'_errors_in_%_of_r²SCAN's_area": {"ZBL": 4.2, "Kr–C": -7.6, "Molière": 0.8}, "nuclear_stopping": {"Rh on Te": {"energy_in_the_laboratory_eV": 181, "eV_Å²": {"r²SCAN": 475.0, "ZBL": 495.0}}, "Te on Rh": {"energy_in_the_laboratory_eV": 224, "eV_Å²": {"r²SCAN": 589.0, "ZBL": 614.0}}}}, {"energy_eV": 300, "area_Å²": {"r²SCAN": 3.5, "LDA": 3.47, "PBE0": 3.5, "ωB97M-V": 3.5, "Hartree–Fock": 3.54, "ZBL": 3.45, "Kr–C": 3.16, "Molière": 3.58}, "formulas'_errors_in_%_of_r²SCAN's_area": {"ZBL": -1.2, "Kr–C": -9.5, "Molière": 2.4}, "nuclear_stopping": {"Rh on Te": {"energy_in_the_laboratory_eV": 542, "eV_Å²": {"r²SCAN": 937.0, "ZBL": 925.0}}, "Te on Rh": {"energy_in_the_laboratory_eV": 672, "eV_Å²": {"r²SCAN": 1160.0, "ZBL": 1150.0}}}}, {"energy_eV": 1000, "area_Å²": {"r²SCAN": 1.96, "LDA": 1.95, "PBE0": 1.96, "ωB97M-V": 1.96, "Hartree–Fock": 1.97, "ZBL": 1.93, "Kr–C": 1.79, "Molière": 2.1}, "formulas'_errors_in_%_of_r²SCAN's_area": {"ZBL": -1.6, "Kr–C": -8.4, "Molière": 7.5}, "nuclear_stopping": {"Rh on Te": {"energy_in_the_laboratory_eV": 1806, "eV_Å²": {"r²SCAN": 1750.0, "ZBL": 1720.0}}, "Te on Rh": {"energy_in_the_laboratory_eV": 2240, "eV_Å²": {"r²SCAN": 2170.0, "ZBL": 2130.0}}}}, {"energy_eV": 3000, "area_Å²": {"r²SCAN": 1.07, "LDA": 1.07, "PBE0": 1.07, "ωB97M-V": 1.07, "Hartree–Fock": 1.07, "ZBL": 1.04, "Kr–C": 0.979, "Molière": 1.16}, "formulas'_errors_in_%_of_r²SCAN's_area": {"ZBL": -2.5, "Kr–C": -8.5, "Molière": 8.4}, "nuclear_stopping": {"Rh on Te": {"energy_in_the_laboratory_eV": 5419, "eV_Å²": {"r²SCAN": 2870.0, "ZBL": 2790.0}}, "Te on Rh": {"energy_in_the_laboratory_eV": 6720, "eV_Å²": {"r²SCAN": 3550.0, "ZBL": 3470.0}}}}]}, "electronic_states": {"about": "In r²SCAN. The screening is the energy as a share of the bare nuclei's repulsion. The spin is the excess of electrons with one spin over those with the other, or 2S. Where S² is well over S(S + 1), the determinant mixes several spin states, and its spin needn't be the true ground state's. Other methods' spins are given where their lowest configuration's differs. A dipole is positive if the second atom's end is. The next configuration's energy is over the lowest's, and is given only where one that was run lies within 1 eV. It has to differ in its numbers of σ, π, δ or φ electrons, or of doubly filled orbitals.", "values": [{"distance_Å": 0.35, "screening": 0.0922, "electrons": "36 σ, 39 π, 18 δ, 4 φ", "spin": 3, "S²": 3.77, "highest_filled_level_eV": -4.16, "dipole_D": -2.9, "spin_in_other_methods": {"Hartree–Fock": 5}, "next_configuration_eV": 0.34, "starts_tried": 21}, {"distance_Å": 0.4, "screening": 0.0727, "electrons": "36 σ, 38 π, 19 δ, 4 φ", "spin": 3, "S²": 3.76, "highest_filled_level_eV": -4.68, "dipole_D": -2.99, "starts_tried": 22}, {"distance_Å": 0.45, "screening": 0.0592, "electrons": "36 σ, 37 π, 20 δ, 4 φ", "S²": 0.76, "highest_filled_level_eV": -4.02, "dipole_D": -3.01, "spin_in_other_methods": {"Hartree–Fock": 3}, "next_configuration_eV": 0.56, "starts_tried": 23}, {"distance_Å": 0.5, "screening": 0.0489, "electrons": "36 σ, 39 π, 20 δ, 2 φ", "S²": 1.75, "highest_filled_level_eV": -5.1, "dipole_D": -3.86, "spin_in_other_methods": {"LDA": 3, "PBE0": 3, "ωB97M-V": 3}, "next_configuration_eV": 0.24, "starts_tried": 29}, {"distance_Å": 0.6, "screening": 0.0335, "electrons": "38 σ, 40 π, 19 δ", "S²": 0.76, "highest_filled_level_eV": -4.86, "dipole_D": 2.62, "next_configuration_eV": 0.62, "starts_tried": 22}, {"distance_Å": 0.7, "screening": 0.0225, "electrons": "38 σ, 43 π, 16 δ", "S²": 1.32, "highest_filled_level_eV": -3.21, "dipole_D": 1.5, "next_configuration_eV": 0.27, "starts_tried": 20}, {"distance_Å": 0.8, "screening": 0.0154, "electrons": "38 σ, 43 π, 16 δ", "S²": 0.76, "highest_filled_level_eV": -4.82, "dipole_D": 2.52, "next_configuration_eV": 0.74, "starts_tried": 8}, {"distance_Å": 0.9, "screening": 0.0109, "electrons": "37 σ, 44 π, 16 δ", "S²": 0.76, "highest_filled_level_eV": -5.5, "dipole_D": 1.76, "starts_tried": 7}, {"screening": 0.0078, "electrons": "37 σ, 44 π, 16 δ", "S²": 0.76, "highest_filled_level_eV": -5.73, "dipole_D": 1.05, "starts_tried": 7}, {"distance_Å": 1.1, "screening": 0.00557, "electrons": "38 σ, 43 π, 16 δ", "S²": 0.76, "highest_filled_level_eV": -5.23, "dipole_D": 0.96, "next_configuration_eV": 0.2, "starts_tried": 12}, {"distance_Å": 1.2, "screening": 0.0039, "electrons": "38 σ, 43 π, 16 δ", "S²": 0.76, "highest_filled_level_eV": -4.46, "dipole_D": 0.04, "spin_in_other_methods": {"MP2": 3}, "next_configuration_eV": 0.2, "starts_tried": 29}, {"distance_Å": 1.3, "screening": 0.00268, "electrons": "39 σ, 42 π, 16 δ", "spin": 3, "S²": 3.76, "highest_filled_level_eV": -4.97, "dipole_D": 0.91, "next_configuration_eV": 0.74, "starts_tried": 29}, {"distance_Å": 1.4, "screening": 0.00181, "electrons": "39 σ, 42 π, 16 δ", "spin": 3, "S²": 3.76, "highest_filled_level_eV": -4.95, "dipole_D": 0.28, "next_configuration_eV": 0.48, "starts_tried": 32}, {"distance_Å": 1.5, "screening": 0.00119, "electrons": "40 σ, 41 π, 16 δ", "S²": 0.76, "highest_filled_level_eV": -4.76, "dipole_D": -0.02, "spin_in_other_methods": {"PBE0": 3, "ωB97M-V": 3, "Hartree–Fock": 3}, "next_configuration_eV": 0.01, "starts_tried": 34}, {"distance_Å": 1.6, "screening": 0.000745, "electrons": "40 σ, 41 π, 16 δ", "S²": 0.76, "highest_filled_level_eV": -4.72, "dipole_D": -0.28, "spin_in_other_methods": {"Hartree–Fock": 3}, "next_configuration_eV": 0.2, "starts_tried": 34}, {"distance_Å": 1.8, "screening": 0.000211, "electrons": "40 σ, 41 π, 16 δ", "S²": 0.76, "highest_filled_level_eV": -4.82, "dipole_D": -0.61, "spin_in_other_methods": {"Hartree–Fock": 3}, "next_configuration_eV": 0.12, "starts_tried": 36}, {"distance_Å": 2.0, "screening": -5.23e-05, "electrons": "40 σ, 42 π, 15 δ", "spin": 3, "S²": 3.76, "highest_filled_level_eV": -5.16, "dipole_D": -1.76, "next_configuration_eV": 0.06, "starts_tried": 48}, {"distance_Å": 2.2, "screening": -0.000176, "electrons": "40 σ, 42 π, 15 δ", "spin": 3, "S²": 3.77, "highest_filled_level_eV": -5.14, "dipole_D": -2.14, "next_configuration_eV": 0.14, "starts_tried": 50}]}, "convergence_with_the_basis": [{"distance_Å": 0.5, "r²SCAN_eV": {"double_zeta": 3331.4, "triple_zeta": 3297.4, "quadruple_zeta": 3278.4}, "triple_over_quadruple_in_%": 0.6}, {"distance_Å": 1.0, "r²SCAN_eV": {"double_zeta": 267.4, "triple_zeta": 262.8, "quadruple_zeta": 261.6}, "triple_over_quadruple_in_%": 0.4}, {"distance_Å": 1.5, "r²SCAN_eV": {"double_zeta": 27.34, "triple_zeta": 26.8, "quadruple_zeta": 26.68}, "triple_over_quadruple_in_%": 0.5}, {"distance_Å": 1.8, "r²SCAN_eV": {"double_zeta": 4.139, "triple_zeta": 3.942, "quadruple_zeta": 3.888}, "triple_over_quadruple_in_%": 1.4}], "against_VASP": {"about": "How close VASP's PAW files can come. These are other runs than those above: r²SCAN without spin and with Fermi smearing of 0.3 eV, for the pair and its atoms, so that both codes treat spin and occupations alike. The values are free energies. VASP had its PBE-made files, a cubic box of 11 Å and the stated cutoff. Its error is against PySCF with all electrons, and includes those of its frozen cores, its overlapping spheres, its cutoff and its box, and that of PySCF's basis. The box's reached 3.5% in tests with Cs, at 3 eV. VASP's error is given as a percentage only where the all-electron repulsion is over 3 eV. A null is a run that didn't converge or finish, as VASP's may not where its spheres overlap far.", "values": [{"distance_Å": 1.0, "all_electrons_eV": 262.4, "VASP_eV": {"Rh and Te at 400 eV": 66.18, "Rh_pv and Te at 400 eV": 97.52, "Rh_sv_GW and Te_sv_GW at 900 eV": 276.2}, "error_in_%": {"Rh and Te at 400 eV": -74.8, "Rh_pv and Te at 400 eV": -62.8, "Rh_sv_GW and Te_sv_GW at 900 eV": 5.2}}, {"distance_Å": 1.1, "all_electrons_eV": 170.0, "VASP_eV": {"Rh and Te at 400 eV": 49.64, "Rh_pv and Te at 400 eV": 70.69, "Rh_sv_GW and Te_sv_GW at 900 eV": 172.5}, "error_in_%": {"Rh and Te at 400 eV": -70.8, "Rh_pv and Te at 400 eV": -58.4, "Rh_sv_GW and Te_sv_GW at 900 eV": 1.5}}, {"distance_Å": 1.2, "all_electrons_eV": 108.9, "VASP_eV": {"Rh and Te at 400 eV": 38.62, "Rh_pv and Te at 400 eV": 52.92, "Rh_sv_GW and Te_sv_GW at 900 eV": 110.5}, "error_in_%": {"Rh and Te at 400 eV": -64.5, "Rh_pv and Te at 400 eV": -51.4, "Rh_sv_GW and Te_sv_GW at 900 eV": 1.5}}, {"distance_Å": 1.3, "all_electrons_eV": 69.11, "VASP_eV": {"Rh and Te at 400 eV": 30.56, "Rh_pv and Te at 400 eV": 40.02, "Rh_sv_GW and Te_sv_GW at 900 eV": 70.88}, "error_in_%": {"Rh and Te at 400 eV": -55.8, "Rh_pv and Te at 400 eV": -42.1, "Rh_sv_GW and Te_sv_GW at 900 eV": 2.6}}, {"distance_Å": 1.4, "all_electrons_eV": 43.12, "VASP_eV": {"Rh and Te at 400 eV": 23.79, "Rh_pv and Te at 400 eV": 29.62, "Rh_sv_GW and Te_sv_GW at 900 eV": 44.26}, "error_in_%": {"Rh and Te at 400 eV": -44.8, "Rh_pv and Te at 400 eV": -31.3, "Rh_sv_GW and Te_sv_GW at 900 eV": 2.6}}, {"distance_Å": 1.5, "all_electrons_eV": 26.07, "VASP_eV": {"Rh and Te at 400 eV": 17.25, "Rh_pv and Te at 400 eV": 20.49, "Rh_sv_GW and Te_sv_GW at 900 eV": 26.5}, "error_in_%": {"Rh and Te at 400 eV": -33.8, "Rh_pv and Te at 400 eV": -21.4, "Rh_sv_GW and Te_sv_GW at 900 eV": 1.7}}, {"distance_Å": 1.6, "all_electrons_eV": 14.99, "VASP_eV": {"Rh and Te at 400 eV": 11.15, "Rh_pv and Te at 400 eV": 12.86, "Rh_sv_GW and Te_sv_GW at 900 eV": 15.06}, "error_in_%": {"Rh and Te at 400 eV": -25.6, "Rh_pv and Te at 400 eV": -14.2, "Rh_sv_GW and Te_sv_GW at 900 eV": 0.4}}, {"distance_Å": 1.8, "all_electrons_eV": 3.193, "VASP_eV": {"Rh and Te at 400 eV": 2.442, "Rh_pv and Te at 400 eV": 2.882, "Rh_sv_GW and Te_sv_GW at 900 eV": 3.136}, "error_in_%": {"Rh and Te at 400 eV": -23.5, "Rh_pv and Te at 400 eV": -9.7, "Rh_sv_GW and Te_sv_GW at 900 eV": -1.8}}, {"distance_Å": 2.0, "all_electrons_eV": -1.559, "VASP_eV": {"Rh and Te at 400 eV": -1.773, "Rh_pv and Te at 400 eV": -1.675, "Rh_sv_GW and Te_sv_GW at 900 eV": -1.597}}, {"distance_Å": 2.2, "all_electrons_eV": -3.213, "VASP_eV": {"Rh and Te at 400 eV": -3.307, "Rh_pv and Te at 400 eV": -3.271, "Rh_sv_GW and Te_sv_GW at 900 eV": -3.23}}, {"distance_Å": 2.4, "all_electrons_eV": -3.508, "VASP_eV": {"Rh and Te at 400 eV": -3.556, "Rh_pv and Te at 400 eV": -3.529, "Rh_sv_GW and Te_sv_GW at 900 eV": -3.511}}]}, "notes_on_the_results": {"doubts": ["At 1.6 Å MP2 is over 1.5 eV and over 10% from CCSD(T), so its second order isn't enough there."]}, "run_times": ["a free atom's levels in PySCF, in r²SCAN and then Hartree–Fock, to choose its frozen core, 2 runs (1 atoms): 5 to 23 s each on 16 vCPUs (AMD EPYC).", "all-electron runs of a free atom in PySCF: a search of its configurations in r²SCAN, and then LDA, PBE0, ωB97M-V, Hartree–Fock, MP2 and CCSD(T), 2 runs (1 atoms): 67 to 264 s each on 16 vCPUs (AMD EPYC).", "all-electron runs of the pair at each distance in PySCF: a search of its configurations in r²SCAN, and then LDA, PBE0, ωB97M-V, Hartree–Fock, MP2 and CCSD(T) (2 atoms): 6,808 s on 32 vCPUs (AMD EPYC).", "a search of the pair's configurations, in all-electron Hartree–Fock in PySCF (2 atoms): 3,929 s on 16 vCPUs (AMD EPYC).", "all-electron runs of a free atom in PySCF, from each high-spin filling of its s and d orbitals: r²SCAN, LDA, PBE0, ωB97M-V, Hartree–Fock, MP2 and CCSD(T) (1 atoms): 146 s on 16 vCPUs (AMD EPYC).", "all-electron r²SCAN single points without spin in PySCF, of the pair and its atoms (2 atoms): 210 s on 16 vCPUs (AMD EPYC)."]}